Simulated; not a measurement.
{"formula": "CsAuBr2", "space_group": "R-3m", "property": "Mössbauer parameters", "of": {"nucleus": "197Au"}, "method": {"name": "r²SCAN+rVV10", "program": "dft", "known_error": "Those of linear gold(I) were 11 to 38% too small, and those of square-planar gold(III) up to 1.9 mm/s off, most of all where the measured one is near zero."}, "notes": ["Spin–orbit coupling is left out, which can move the gradients at and beside Au. In our tests it moved some heavy elements' by next to nothing, and Bi's in Bi₂Se₃ by over half.", "The remaining notes are on the crystal's structure and ground state.", "In our tests on compounds of Rh, Ir, Pd, Pt or Au with oxygen or a halogen, the gap in r²SCAN+rVV10 was typically 30 to 50% narrower than HSE06's, which may itself be too wide.", "With spin–orbit coupling a gap in r²SCAN+rVV10 is usually too narrow, so it needn't be nearer the real one than the gap without."], "structure": {"cell": {"a": 5.903, "c": 21.562}, "sites": [["Cs", "3a", 0, 0, 0], ["Au", "3b", 0, 0, 0.5], ["Br", "6c", 0, 0, 0.3891]], "relaxed_in": "r²SCAN+rVV10", "starting_structure": "a calculated one from the Alexandria database"}, "values": {"sites": {"Au": {"isomer_shift_mm_per_s": null, "quadrupole_splitting_mm_per_s": -4.07, "Vzz_1e21_V_per_m2": -38.4, "asymmetry": 0, "Vzz_axis": "along c (towards a neighbouring Br)"}}}, "ground_state": {"method": "r²SCAN+rVV10", "program": "dft", "energy_above_hull_meV_per_atom": 195, "magnetic_order": "none"}, "notes_on_the_results": {"notes": ["The parameters are for atoms at rest. Velocities are for the γ ray of 77.3 keV. The splitting has the sign of eQVzz, for the ground level's tabulated quadrupole moment Q of +547 mb (Stone, IAEA, INDC(NDS)-0833, 2021).", "At Au the isomer shift comes out as +0.80 mm/s.", "By Löwdin's projections in the DFT code, Au's d orbitals hold 9.74 electrons, and dxy + dx²−y² − (dxz + dyz)/2 − dz² is +0.24, with z along the axis of Vzz. These counts move charge from anions to cations, so they compare only between sites with like neighbours, and to about 0.03 electron. A positive imbalance makes Vzz more positive, but uneven p orbitals, which aren't counted, often outweigh it.", "The isomer shift is against a source in Pt, from the density at the nucleus by a straight line that is fitted to the measured shifts of 12 sites. It misses those by nearly a fifth of their range, so the shift isn't given as a value."]}, "run_times": {"this_property": ["r²SCAN+rVV10 single point with electric field gradients (4 atoms, 196 k-points): 18 s on 4 vCPUs (Intel Xeon).", "r²SCAN+rVV10 single point (4 atoms, 196 k-points): 18 s on 4 vCPUs (Intel Xeon).", "Together these used 2.4 vCPU-minutes."]}}